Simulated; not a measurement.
{"formula": "Ni3Rh4Si", "space_group": "I4/mmm", "property": "Bader charges", "method": {"name": "r²SCAN, with Bader's analysis of the density", "program": "our DFT code", "known_error": "In our tests on over 100 crystals, our DFT code's and VASP's mean charges of an element differed by 0.01 e in the median, and by about 0.3 e at most, in perchlorates, where our DFT code's match a calculation with all the electrons."}, "notes": ["A Bader charge is not an oxidation state: in a salt it's usually smaller, and in an alloy it also counts how the atoms share the space.", "Our own script averages the atoms' charges, and gives any maximum of the density on a bond between two like atoms of a non-metal or metalloid to those atoms.", "Electrons between the atoms, as in an electride, count as an atom's unless the density has a maximum there.", "The remaining notes are on the crystal's structure and ground state.", "r²SCAN can give a metal moments that are too large, or that the real one lacks, and can choose the wrong order."], "caution": "The crystal's structure or ground state is in some doubt; see the notes after the results.", "structure": {"cell": {"a": 4.007, "c": 12.357}, "sites": [["Ni", "2a", 0, 0, 0], ["Ni", "4e", 0, 0, 0.2471], ["Rh", "8g", 0, 0.5, 0.1197], ["Si", "2b", 0, 0, 0.5]], "relaxed_in": "r²SCAN", "starting_structure": "a calculated one from the Alexandria database"}, "values": {"mean_charges_e": {"Ni": 0.26, "Rh": -0.41, "Si": 0.86}, "mean_basin_volumes_Å3": {"Ni": 10.1, "Rh": 14.8, "Si": 9.6}}, "ground_state": {"method": "r²SCAN", "program": "our DFT code", "energy_above_hull_meV_per_atom": 68, "magnetic_order": "ferrimagnetic", "kind_of_order_is_decided_in_this_method": false}, "notes_on_the_results": {"notes": ["The remaining notes are on the crystal's structure and ground state.", "The magnetic order is undecided, since the lowest states are too close to rank with confidence."]}, "run_times": {"this_property": ["Our DFT code, r²SCAN single point with Bader charges (8 atoms, 864 k-points, spin-polarised): 3.1 min on 4 vCPUs (Intel Xeon)."]}}